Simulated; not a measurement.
{"formula": "HfZrZn2In", "space_group": "Amm2", "property": "orbital make-up of the electronic states", "method": {"name": "r²SCAN, with Löwdin's projections of the states", "program": "our DFT code", "known_error": "In our tests on 61 crystals, our DFT code and VASP agreed within 0.05 eV on a centre and 1 point on a share nine times in ten, but another choice of orbitals often changes a share by 10 to 60% of itself, and typically moves a centre by 0.1 eV, or by 0.3 for an early metal's d and 0.7 for a metal's p."}, "notes": ["Our DFT code projects the states on free atoms' orbitals, made orthogonal by Löwdin's method, and our own script averages over energy, so counts and shares are approximate.", "A shell's centre is the mean energy of the middle 80% of its filled states, over all its element's atoms, and its marks are the means around their 10% and 90% points. Its count includes its share of the bonds, so a formally empty shell has one too.", "In our tests against measurement (in arXiv:1505.05245 and arXiv:2007.11150), r²SCAN put the d states of Zn and Cd 1.6 to 3.2 eV too high.", "Energies are from the Fermi level, and states are counted down to −17 eV. A shell may have gaps between its marks, so its centre is a mean and needn't be a level. Weight in a distant band can pull a mark far out, and the centre too.", "Densities of states are of both spins, and are converged to about 5%, except beside narrow peaks and in dips. Those at the Fermi level are averaged over about 0.1 eV, so beside a steep edge they take in its tail.", "The rest of the states lies in shells that aren't named, such as most elements' outer s, or in no orbital, as between the atoms. Most metals' empty p shells aren't projected on, so their neighbours' counts and shares take in part of that weight.", "These states are calculated without spin–orbit coupling, which would split Hf 5d and In 5p."], "values": {"filled_shells": {"Hf 5d": {"electrons_per_atom": 3.4, "centre_eV": -1.82, "lower_mark_eV": -5.7, "upper_mark_eV": -0.3}, "Zr 4d": {"electrons_per_atom": 3.4, "centre_eV": -1.62, "lower_mark_eV": -5.3, "upper_mark_eV": -0.3}, "Zn 3d": {"electrons_per_atom": 9.9, "centre_eV": -7.31, "lower_mark_eV": -7.7, "upper_mark_eV": -6.9}, "In 5s": {"electrons_per_atom": 1.1, "centre_eV": -6.18, "lower_mark_eV": -8.4, "upper_mark_eV": -2.8}, "In 5p": {"electrons_per_atom": 2.7, "centre_eV": -2.72, "lower_mark_eV": -6.5, "upper_mark_eV": -0.7}}, "states_at_the_fermi_level_per_eV_per_atom": 0.41, "mean_states_per_eV_per_atom_in_ranges_from_the_fermi_level": {"−1.5 to 0 eV": 0.72, "−0.3 to 0 eV": 0.64, "0 to 0.3 eV": 0.29, "0 to 1.5 eV": 0.42}, "shares_at_the_fermi_level_percent": {"Zr 4d": 39, "Hf 5d": 36, "In 5p": 10, "Zn 3d": 2, "the rest": 13}, "states_at_the_fermi_level_per_eV_per_atom_of_its_element": {"Hf 5d": 0.75, "Zr 4d": 0.8, "Zn 3d": 0.016, "In 5s": 0.01, "In 5p": 0.2}}, "structure": {"cell": {"a": 3.201, "b": 4.282, "c": 13.568}, "sites": [["Hf", "2a", 0, 0, 0], ["Zr", "2a", 0, 0, 0.2456], ["Zn", "2b", 0.5, 0, 0.4218], ["Zn", "2b", 0.5, 0, 0.8266], ["In", "2b", 0.5, 0, 0.6227]], "relaxed_in": "r²SCAN", "starting_structure": "a calculated one from the Open Quantum Materials Database"}, "ground_state": {"method": "r²SCAN", "program": "our DFT code", "energy_above_hull_meV_per_atom": 0, "magnetic_order": "none"}, "notes_on_the_results": {"notes": ["Within 1.5 eV of the Fermi level the density of states, per eV and atom and averaged over about 0.1 eV, is highest (1.07) at −0.60 eV. It stays above half of that from −1.38 to −0.08 eV. Within 1.5 eV of the Fermi level it is lowest (0.19) at +0.35 eV."]}, "run_times": {"this_property": ["Our DFT code, r²SCAN single point with density of states (5 atoms, 891 k-points, 5,120-point k-mesh for the density of states): 34 s on 16 vCPUs (AMD EPYC)."]}}